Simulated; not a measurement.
{"formula": "ZnPt3O8", "space_group": "R-3m", "property": "magnetic ordering temperature, exchange couplings and magnons", "method": {"name": "r²SCAN linear response, with a classical Monte Carlo", "program": "The DFT code and UppASD 6.0.2", "known_error": "Our tests had too few crystals with such spins to give its error, but a weak ferromagnet's temperature can be over ten times too high."}, "notes": ["These values belong to the calculated collinear order, which may well not be the real one, and another order would have others.", "The spins are turned slightly, with all the electrons free to relax, and the energy is mapped on E = −Σ J e·e over pairs of unit vectors, so a positive J favours parallel spins.", "The response is on a k-mesh of 729 points, with 132 empty bands and a smearing of 0.1 eV.", "The Curie–Weiss temperature is much rougher than an ordering temperature, and can have the wrong sign where couplings compete.", "An element's sites are numbered as they come in the structure.", "The values leave out spin–orbit coupling.", "The remaining notes are on the crystal's structure and ground state.", "Without a U, r²SCAN+rVV10 can turn an insulating oxide or halide with moments into a metal.", "r²SCAN+rVV10 can give a metal moments that are too large, or that the real one lacks, and can choose the wrong order."], "caution": "Some of these results are doubtful; see the notes after them.", "structure": {"cell": {"a": 6.211, "c": 12.484}, "sites": [["Zn", "3a", 0, 0, 0], ["Pt", "9e", 0.5, 0, 0], ["O", "6c", 0, 0, 0.2561], ["O", "18h", 0.1599, 0.8401, 0.593]], "relaxed_in": "r²SCAN+rVV10", "starting_structure": "a calculated one from the Alexandria database"}, "values": {"curie_temperature_K": null}, "ground_state": {"method": "r²SCAN+rVV10", "program": "dft", "energy_above_hull_meV_per_atom": 160, "magnetic_order": "ferromagnetic"}, "notes_on_the_results": {"notes": ["None of the figures below is given as a value, since its spins lie on molecules or small clusters, whose atoms turn together, and the model takes each atom for a spin of its own.", "An oxide or a halide without a gap is often a false metal, whose couplings can be far from the real crystal's.", "In this calculation it is a metal. Its spins are Pt 0.23 and O2 0.22 μB, with what they induce around them.", "The chief couplings in meV, each with the first atom's number of such neighbours: Pt–O2 +10.5 (4 at 1.98 Å), +1.8 (4 at 3.74 Å); O2–O2 +0.48 (2 at 2.62 Å), +1.4 (2 at 2.89 Å), +1.0 (2 at 2.98 Å), +2.9 (2 at 3.23 Å), +3.0 (2 at 3.97 Å); Pt–Pt +2.0 (4 at 3.11 Å). They are chosen by strength, number and nearness, and the strongest left out is O2–O2 +1.9 (1 at 4.16 Å), +0.4 (1 at 4.16 Å).", "All of one atom's couplings add up to: Pt +63.4, O2 +52.6 meV. The model fades them out between 7 and 14 Å, and each sum is of the faded ones, though the chief couplings are given whole.", "In the model this order is stable against every small turn, so no spiral, canting or other order lies lower.", "In a classical Monte Carlo (UppASD) it orders at 170 K, against 219 K in mean field. Moments this small change their size as they turn, which the model leaves out, so the temperatures may be wrong by a factor of two or more. The Curie–Weiss temperature is +218 K.", "Magnons, by UppASD's linear spin-wave theory without anisotropy: their band is 751 meV wide, and the stiffness D of ħω = Dq² is 591 meV Å², the geometric mean of three principal values that run from 240 to 930. That is an exchange stiffness A of 3.4 pJ/m. The higher magnons would be broadened by the electrons' spin flips. The model holds these small moments at a fixed size, so its magnons may be far off."]}, "run_times": {"this_property": ["r²SCAN single point (12 atoms, 5×5×5 k-mesh, spin-polarised, light settings): 8 s on 4 vCPUs (AMD EPYC).", "r²SCAN single point with exchange couplings (12 atoms, 9×9×9 k-mesh, spin-polarised): 56 min on 16 vCPUs (AMD EPYC).", "UppASD, classical Heisenberg Monte Carlo temperature scan with the model's ground state and spin waves (9 spins and 3,420 couplings per cell, supercells of some thousands of spins): 28 s on 16 vCPUs (AMD EPYC).", "Together these used 15 vCPU-hours."]}}